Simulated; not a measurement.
{"formula": "Y3Sc2Al3O12", "space_group": "Ia-3d", "property": "relaxed structure and ground state", "method": {"name": "vdW-DF2", "program": "VASP 6.6.1", "in_general": "The crystal is relaxed with density functional theory in VASP, a plane-wave PAW code, using vdW-DF2, a nonlocal van der Waals functional, with spin. DFT starts from a learned potential's guess (PET-MAD or PET-OMat) where that lies near the starting structure, and from the starting structure too where the guess goes far. A few collinear magnetic orders are tried wherever a moment survives, and the relaxation keeps the starting symmetry unless such an order lowers it. All this is at 0 K, for perfectly ordered crystals, without zero-point energy, spin–orbit coupling or a Hubbard U. VASP gives the energies, forces and stresses, and our own optimiser moves the atoms and the cell, with the stress corrected for the finite cutoff."}, "values": {"volume_Å3_per_atom": 12.44, "density_g_per_cm3": 4.2, "formation_energy_eV_per_atom": -3.798, "band_gap_eV": 4.21, "least_direct_gap_eV": 4.21, "magnetic_order": "none"}, "structure": {"cell": {"a": 12.578}, "sites": [["Y", "24c", 0.125, 0, 0.25], ["Sc", "16a", 0, 0, 0], ["Al", "24d", 0.375, 0, 0.25], ["O", "96h", 0.0315, 0.056, 0.6569]], "relaxed_in": "vdW-DF2", "starting_structure": "a calculated one from the Materials Project", "before_relaxation": {"space_group": "Ia-3d", "cell": {"a": 12.447}, "sites": [["Y", "24c", 0.125, 0, 0.25], ["Sc", "16a", 0, 0, 0], ["Al", "24d", 0.375, 0, 0.25], ["O", "96h", 0.0313, 0.0565, 0.6568]]}}, "notes_on_the_results": {"notes": ["Relaxed Y₃Sc₂Al₃O₁₂: space group Ia-3d, 80 atoms in the primitive cell, 12.44 Å³ per atom, 4.20 g/cm³", "Neighbours: Y has 8 O (4 at 2.40 and 4 at 2.51 Å). Sc has 6 O at 2.13 Å [ScO₆ octahedron, angles 86 to 94°]. Al has 4 O at 1.80 Å [AlO₄ tetrahedron, angles 99 to 115°]. O has 1 Al at 1.80 Å, 1 Sc at 2.13 Å (Al–O–Sc 126°) and 2 Y at 2.40 and 2.51 Å. The shortest Y–Al distance is 3.14 Å, Y–Sc 3.52 Å, Sc–Al 3.52 Å, Y–Y 3.85 Å and Al–Al 3.85 Å.", "Formation energy: −3.798 eV per atom, from hcp Y (space group P6_3/mmc), hcp Sc (space group P6_3/mmc), fcc Al (space group Fm-3m) and O₂ molecules.", "Magnetism: no moments survive from a start with parallel spins.", "Band gap (vdW-DF2): 4.21 eV, direct, at Γ."]}, "run_times": {"this_calculation": ["The learned potential PET-MAD, first guess at the structure, which DFT may not use (80 atoms): 20 s on 4 vCPUs (AMD EPYC).", "VASP, vdW-DF2 single point, 2 runs (80 atoms): 11 min (3×3×3 k-mesh) and 59 min (2×2×2 k-mesh, spin-polarised, light settings) on 32 vCPUs.", "The learned potential PET-OMat, finite-difference Hessian to precondition DFT's relaxation (80 atoms): 10 s on 4 vCPUs (Intel Xeon).", "VASP, vdW-DF2 relaxation (80 atoms, 2×2×2 k-mesh, 4 steps): 43 min on 32 vCPUs (Intel Xeon).", "VASP, vdW-DF2 single point with band energies (80 atoms, 3×3×3 k-mesh, bands at 10 k-points): 27 min on 32 vCPUs (AMD EPYC).", "Together these used 75 vCPU-hours."]}}